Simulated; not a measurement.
{"material": "amorphous SiO₂/largely crystalline HfO₂ with an oxide layer of 50% In and 50% Na", "family": "dipole layers between amorphous silica and largely crystalline hafnia", "design": {"dopant": "Na", "codopant": "In", "share": 50}, "added_cations_1e14_per_cm2": {"In": 3.63, "Na": 3.63}, "method": "Learned potentials made this structure. NEP89 quenched the two films, and PET-MAD relaxed them, and then, with every mass set to 25 u, melted the middle of the stack at 5000 K, held it at 3200 K for 4.5 ps, cooled it to 1400 K in 9 ps and then to 100 K, and relaxed it. r²SCAN at 500 eV (PAW, Γ point, dipole correction) then relaxed it for up to 12 steps, towards 0.12 eV/Å. Atoms tagged 0 stayed where the potentials put them, and those tagged 2 moved as one body. The undoped stacks' and crystalline oxides' values were calculated beforehand in the DFT code, with the same PAW files. A threshold shift is the vacuum step of a blank, which is the same stack with a layer of HfO₂, less this stack's.", "check_against_measurements": "This method missed its check: for six elements, differences between mean shifts were 0.32 V off, where 0.25 was allowed and predicting no change gives 0.44. That supports a large change's direction, and not its size. The other quantities are unchecked. No measured shift was compared for In. No measured shift was compared for Na.", "limits": "There is no silicon channel, gate metal or fixed charge, and the layer was put at the interface by hand. The potentials have no explicit long-range electrostatics. PET-MAD's energies favour large dipoles more than r²SCAN's do, so it probably exaggerates differences between layers. The slab's free faces can set its gap. The melt's height is fixed by an assumed volume for each oxide, which the added thickness mostly repeats.", "note": "This is one small glass. Its step scatters from glass to glass by 0.6 to 1.2 V, depending on the layer, so only the mean of many is a prediction. A state's shares are as the DFT code divides it among the atoms, and another division would give other shares.", "zero_of_the_shifts": "The blank only adds HfO₂ to HfO₂, which should shift nothing, yet its vacuum step lies 0.26 ± 0.05 V from that of the stack with no layer, for an unknown cause. So the zero of these shifts is unsure by about that much, and those from the blank were mostly more negative than the measured ones.", "threshold_shift_of_all_cells_V": {"mean": -0.918, "standard_error": 0.085, "cells": 128, "mean_from_the_stack_with_no_layer": -0.653}, "r2SCAN": {"vacuum_step_hafnia_less_silica_eV": -1.306, "slab_gap_eV": 2.833, "highest_filled_state_shares": {"O": 0.95, "Si": 0.02, "Hf": 0.03, "In": 0.0, "Na": 0.01}, "lowest_empty_state_shares": {"O": 0.5, "Si": 0.02, "Hf": 0.06, "In": 0.39, "Na": 0.02}, "threshold_shift_V": -0.339, "largest_force_left_eV_per_angstrom": 0.143, "dopants": {"In": {"effective_coordination_number": 4.69, "oxygen_bond_angstrom": 2.138, "share_of_its_oxygens_on_Si": 0.5, "share_of_its_oxygens_on_Hf": 0.5}, "Na": {"effective_coordination_number": 4.28, "oxygen_bond_angstrom": 2.358, "share_of_its_oxygens_on_Si": 0.56, "share_of_its_oxygens_on_Hf": 0.61}}, "Si_O_Si_bridges": 42, "oxygens_on_one_Si": 12, "O_O_bonds": 0}, "structure_from_the_learned_potentials": {"cell_angstrom": [10.5, 10.5, 28.0], "elements": "O O O O O O Si Si Si O O O Si O Si Si Si Si O O O O O Si O O O Si O O Si O O O Si O O O Si O O Si O O O O O Si Si O Si O O O O O Si O O Si O Si O Si Si Si O O Si O O O O Hf Hf O Hf Hf O O Hf O O O Hf O O O O O O O Hf O Hf O O O O O Hf Hf O O O Hf Hf Hf O Hf O Hf O O O Hf O Hf O O O O O Hf O O O O O Hf O O Hf O Hf O O O Hf O O Hf Hf O O In O In O Na O Na Na In O O O O Na In", "tags": "1100110000001101000110000111010110110110110000010000101110000101010101111222211212222121212221212122212221121111211212122121111222121111111122121111111111111111", "positions_angstrom": [[0.061, 5.532, 12.552], [2.87, 4.728, 9.897], [2.245, 6.961, 5.802], [9.739, 0.756, 5.016], [1.061, 3.301, 11.092], [6.639, 10.267, 10.29], [4.377, 3.445, 6.584], [8.325, 4.834, 6.364], [2.793, 5.748, 6.731], [3.972, 4.904, 5.952], [1.731, 2.239, 8.654], [9.006, 8.667, 5.344], [3.621, 0.801, 11.049], [3.447, 2.378, 10.754], [6.05, 4.673, 8.592], [6.499, 0.532, 11.757], [5.438, 9.182, 6.42], [8.047, 7.608, 6.141], [8.058, 1.578, 6.787], [1.473, 8.104, 11.906], [3.59, 7.229, 10.691], [2.16, 9.079, 7.553], [0.265, 2.458, 6.592], [9.608, 6.411, 8.375], [4.755, 3.789, 8.144], [6.875, 3.846, 9.714], [5.236, 9.897, 14.904], [0.974, 9.566, 11.292], [3.973, 8.956, 5.745], [8.578, 4.116, 11.604], [6.451, 1.424, 6.664], [7.206, 1.997, 11.62], [3.074, 6.043, 12.917], [10.213, 9.863, 7.223], [9.236, 5.617, 11.548], [1.805, 4.287, 19.317], [1.187, 9.284, 5.146], [5.393, 5.917, 9.388], [2.974, 7.53, 12.197], [9.506, 5.06, 7.477], [9.461, 6.082, 9.974], [2.519, 2.137, 14.558], [5.422, 9.258, 8.063], [1.712, 4.614, 7.203], [3.032, 2.526, 6.47], [6.487, 8.022, 6.014], [5.645, 2.652, 5.952], [3.765, 6.078, 9.548], [9.346, 2.083, 5.926], [3.34, 6.514, 8.043], [2.411, 8.58, 6.017], [6.914, 4.845, 7.211], [2.232, 0.095, 11.413], [8.411, 7.38, 7.75], [0.572, 9.423, 9.705], [7.234, 10.166, 12.882], [2.25, 3.179, 10.01], [0.404, 7.352, 8.146], [8.251, 6.157, 5.427], [1.647, 2.975, 7.225], [6.047, 0.08, 5.861], [3.687, 9.857, 14.344], [5.942, 1.275, 8.197], [7.039, 3.608, 11.321], [10.173, 9.781, 5.602], [5.55, 10.477, 9.075], [8.738, 3.546, 5.443], [4.074, 0.113, 9.666], [0.667, 8.96, 8.167], [5.912, 4.288, 12.216], [3.186, 0.872, 13.779], [4.918, 0.676, 12.022], [7.791, 1.836, 17.063], [1.925, 4.511, 21.452], [8.922, 4.505, 21.458], [0.173, 0.37, 21.16], [0.178, 7.095, 22.553], [7.428, 9.637, 14.853], [7.307, 9.543, 17.043], [7.176, 5.62, 21.173], [8.99, 0.258, 17.552], [7.176, 0.371, 21.167], [5.427, 5.951, 22.984], [0.157, 3.092, 20.969], [3.674, 1.842, 22.553], [0.236, 9.477, 17.243], [1.923, 0.702, 22.97], [5.33, 4.448, 19.347], [5.422, 3.139, 22.937], [5.513, 9.528, 19.401], [1.933, 8.395, 22.916], [3.692, 8.344, 20.965], [0.169, 1.843, 22.552], [8.895, 4.157, 19.243], [3.683, 7.097, 22.552], [8.658, 8.145, 14.77], [8.929, 8.392, 22.93], [7.0, 4.178, 17.392], [1.929, 5.955, 22.976], [1.916, 3.141, 22.919], [5.428, 9.756, 21.448], [0.354, 8.246, 18.811], [8.925, 0.697, 22.978], [3.677, 0.371, 21.158], [5.433, 8.393, 22.928], [7.004, 8.367, 18.696], [1.58, 5.53, 17.291], [5.428, 4.506, 21.461], [0.153, 3.987, 17.271], [3.67, 3.141, 18.851], [2.101, 1.754, 18.741], [5.473, 5.494, 17.418], [5.419, 0.696, 22.976], [8.913, 9.21, 19.164], [0.121, 1.476, 17.101], [7.172, 1.843, 22.56], [5.3, 1.995, 18.593], [8.924, 9.756, 21.451], [5.144, 7.296, 18.245], [8.931, 5.949, 22.982], [3.682, 3.092, 20.972], [2.729, 1.893, 16.128], [3.68, 5.619, 21.168], [1.972, 0.258, 17.138], [8.893, 4.586, 15.41], [2.195, 7.247, 18.243], [3.537, 4.629, 17.358], [8.915, 3.14, 22.936], [7.17, 3.09, 20.975], [1.926, 9.761, 21.445], [5.402, 5.704, 15.468], [0.174, 5.617, 21.167], [3.706, 8.57, 18.856], [1.862, 9.548, 19.354], [0.284, 2.728, 18.881], [0.922, 6.042, 15.51], [3.683, 8.661, 13.146], [8.888, 0.474, 15.231], [8.814, 5.157, 17.462], [0.912, 2.523, 14.18], [0.172, 8.342, 20.967], [7.18, 7.097, 22.559], [7.168, 2.731, 18.794], [7.182, 8.341, 20.97], [7.51, 6.657, 17.77], [4.789, 4.972, 13.746], [2.413, 9.653, 15.364], [9.666, 2.592, 15.572], [10.235, 10.081, 12.12], [5.456, 0.616, 16.89], [8.411, 6.671, 12.416], [9.875, 1.84, 11.825], [8.455, 8.744, 11.558], [1.662, 4.337, 12.821], [9.032, 1.515, 19.19], [10.276, 6.472, 18.087], [3.714, 10.0, 17.581], [3.229, 3.512, 13.945], [0.197, 9.563, 14.412], [9.582, 6.328, 14.355]]}, "structure_after_r2SCAN": {"cell_angstrom": [10.5, 10.5, 28.0], "elements": "O O O O O O Si Si Si O O O Si O Si Si Si Si O O O O O Si O O O Si O O Si O O O Si O O O Si O O Si O O O O O Si Si O Si O O O O O Si O O Si O Si O Si Si Si O O Si O O O O Hf Hf O Hf Hf O O Hf O O O Hf O O O O O O O Hf O Hf O O O O O Hf Hf O O O Hf Hf Hf O Hf O Hf O O O Hf O Hf O O O O O Hf O O O O O Hf O O Hf O Hf O O O Hf O O Hf Hf O O In O In O Na O Na Na In O O O O Na In", "tags": "1100110000001101000110000111010110110110110000010000101110000101010101111222211212222121212221212122212221121111211212122121111222121111111122121111111111111111", "positions_angstrom": [[-0.139, 5.643, 12.414], [2.879, 4.717, 9.865], [2.245, 6.961, 5.802], [9.739, 0.756, 5.016], [1.012, 3.408, 11.133], [6.558, 10.216, 10.228], [4.377, 3.445, 6.584], [8.325, 4.834, 6.364], [2.793, 5.748, 6.731], [3.972, 4.904, 5.952], [1.731, 2.239, 8.654], [9.006, 8.667, 5.344], [3.526, 0.795, 11.004], [3.362, 2.375, 10.787], [6.05, 4.673, 8.592], [6.403, 0.461, 11.68], [5.438, 9.182, 6.42], [8.047, 7.608, 6.141], [8.058, 1.578, 6.787], [1.353, 8.053, 11.763], [3.564, 7.222, 10.64], [2.16, 9.079, 7.553], [0.265, 2.458, 6.592], [9.608, 6.411, 8.375], [4.755, 3.789, 8.144], [6.886, 3.788, 9.653], [4.974, 9.74, 14.79], [0.882, 9.549, 11.253], [3.973, 8.956, 5.745], [8.542, 3.997, 11.539], [6.451, 1.424, 6.664], [7.173, 1.891, 11.565], [2.917, 6.008, 12.812], [10.213, 9.863, 7.223], [9.054, 5.553, 11.438], [1.374, 4.108, 18.932], [1.187, 9.284, 5.146], [5.401, 5.906, 9.402], [2.843, 7.483, 12.089], [9.506, 5.06, 7.477], [9.367, 6.066, 9.924], [2.372, 2.076, 14.49], [5.422, 9.258, 8.063], [1.712, 4.614, 7.203], [3.032, 2.526, 6.47], [6.487, 8.022, 6.014], [5.645, 2.652, 5.952], [3.764, 6.054, 9.532], [9.346, 2.083, 5.926], [3.34, 6.514, 8.043], [2.411, 8.58, 6.017], [6.914, 4.845, 7.211], [2.14, 0.08, 11.378], [8.411, 7.38, 7.75], [0.502, 9.471, 9.666], [7.076, 10.001, 12.749], [2.19, 3.218, 10.057], [0.404, 7.352, 8.146], [8.251, 6.157, 5.427], [1.647, 2.975, 7.225], [6.047, 0.08, 5.861], [3.44, 9.788, 14.208], [5.942, 1.275, 8.197], [7.004, 3.492, 11.25], [10.173, 9.781, 5.602], [5.475, 10.491, 9.043], [8.738, 3.546, 5.443], [3.988, 0.155, 9.598], [0.667, 8.96, 8.167], [5.839, 4.14, 12.105], [3.118, 0.86, 13.727], [4.833, 0.642, 11.957], [7.015, 1.299, 16.98], [1.493, 4.296, 21.097], [8.49, 4.29, 21.103], [-0.259, 0.154, 20.806], [-0.254, 6.879, 22.199], [7.103, 9.462, 14.684], [6.982, 9.172, 16.771], [6.744, 5.405, 20.818], [8.541, 0.075, 17.306], [6.744, 0.156, 20.812], [4.995, 5.736, 22.63], [-0.275, 2.876, 20.614], [3.242, 1.626, 22.198], [-0.16, 9.26, 16.903], [1.491, 0.486, 22.616], [4.955, 4.176, 18.984], [4.99, 2.924, 22.583], [5.091, 9.292, 19.047], [1.501, 8.179, 22.562], [3.26, 8.129, 20.61], [-0.263, 1.628, 22.198], [8.509, 3.97, 18.912], [3.251, 6.882, 22.198], [8.395, 7.998, 14.578], [8.497, 8.177, 22.576], [6.625, 3.859, 16.995], [1.497, 5.74, 22.622], [1.485, 2.926, 22.564], [4.996, 9.541, 21.094], [-0.081, 8.01, 18.43], [8.493, 0.481, 22.623], [3.246, 0.156, 20.804], [5.001, 8.178, 22.573], [6.59, 8.099, 18.416], [1.238, 5.263, 16.961], [4.996, 4.29, 21.106], [-0.244, 3.76, 16.922], [3.207, 2.886, 18.46], [1.627, 1.523, 18.536], [5.135, 5.267, 17.116], [4.988, 0.481, 22.621], [8.514, 9.005, 18.866], [-0.304, 1.273, 16.824], [6.74, 1.628, 22.205], [4.777, 1.718, 18.413], [8.492, 9.54, 21.096], [4.742, 7.053, 17.936], [8.499, 5.734, 22.627], [3.25, 2.877, 20.617], [2.441, 1.792, 16.084], [3.248, 5.403, 20.813], [1.557, 0.044, 16.945], [8.552, 4.368, 15.075], [1.766, 7.0, 17.899], [3.172, 4.45, 17.022], [8.484, 2.924, 22.581], [6.738, 2.874, 20.62], [1.494, 9.545, 21.09], [5.19, 5.648, 15.211], [-0.258, 5.402, 20.812], [3.29, 8.292, 18.521], [1.427, 9.32, 18.98], [-0.169, 2.531, 18.572], [0.759, 5.525, 15.017], [3.522, 8.635, 13.009], [8.498, 0.384, 15.07], [8.402, 4.906, 17.137], [0.772, 2.406, 14.031], [-0.26, 8.127, 20.613], [6.748, 6.881, 22.205], [6.634, 2.507, 18.498], [6.75, 8.126, 20.615], [7.082, 6.33, 17.601], [4.606, 4.852, 13.505], [2.047, 9.602, 15.074], [9.502, 2.438, 15.204], [10.115, 10.042, 12.053], [5.092, 0.239, 16.83], [8.053, 6.515, 12.224], [9.899, 1.817, 11.557], [8.302, 8.637, 11.384], [1.376, 4.456, 13.061], [8.631, 1.36, 18.891], [9.873, 6.299, 17.511], [3.283, 9.714, 17.256], [3.058, 3.472, 13.946], [-0.158, 9.426, 14.269], [9.203, 6.175, 14.148]]}, "run_times": ["melt and quench of 2 cells with the learned potential PET-MAD, 64 runs (160 atoms): 1,886 to 6,805 s each on 4 vCPUs (AMD EPYC, Intel Xeon).", "r²SCAN relaxation, 128 runs (160 atoms): 115 to 591 s each on 16 vCPUs (AMD EPYC, Intel Xeon).", "HSE06 single point, 4 runs (160 atoms): 429 to 851 s each on 16 vCPUs (AMD EPYC, Intel Xeon)."]}